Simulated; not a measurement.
{"formula": "CaPd4Zn2Al", "space_group": "R-3m", "property": "electric field gradients and quadrupole couplings", "method": {"name": "r²SCAN", "program": "our DFT code", "known_error": "In our tests on 74 crystals, 83 quadrupole couplings of various elements lay typically 10% from the measured ones, and within 25% four times in five, though small ones can be far off."}, "notes": ["The gradients are for atoms at rest. Vzz is the tensor's principal value of largest size. A coupling is the size of eQVzz/h, for the isotope's tabulated quadrupole moment Q (Stone, IAEA, INDC(NDS)-0833, 2021). A site's number counts its element's sites in the structure's order."], "caution": "Some of these results are doubtful; see the notes after them.", "values": {"sites": {"Ca": {"Vzz_1e21_V_per_m2": -2.71, "asymmetry": 0.0, "isotope": "43Ca", "quadrupole_coupling_size_MHz": 2.67, "highest_NQR_line_MHz": 0.572}, "Pd1": {"Vzz_1e21_V_per_m2": 0.78, "asymmetry": 0.0, "isotope": "105Pd", "quadrupole_coupling_size_MHz": 12.5, "highest_NQR_line_MHz": 3.74}, "Pd2": {"Vzz_1e21_V_per_m2": 7.52, "asymmetry": 0.0, "isotope": "105Pd", "quadrupole_coupling_size_MHz": 120, "highest_NQR_line_MHz": 36.0}, "Zn": {"Vzz_1e21_V_per_m2": 4.17, "asymmetry": 0.0, "isotope": "67Zn", "quadrupole_coupling_size_MHz": 12.3, "highest_NQR_line_MHz": 3.69}, "Al": {"Vzz_1e21_V_per_m2": -0.98, "asymmetry": 0.0, "Vzz_axis": "along c (towards a neighbouring Pd)", "isotope": "27Al", "quadrupole_coupling_size_MHz": 3.46, "highest_NQR_line_MHz": 1.04}}}, "structure": {"cell": {"a": 4.318, "c": 24.513}, "sites": [["Ca", "3a", 0, 0, 0], ["Pd", "6c", 0, 0, 0.1317], ["Pd", "6c", 0, 0, 0.4012], ["Zn", "6c", 0, 0, 0.2421], ["Al", "3b", 0, 0, 0.5]], "relaxed_in": "r²SCAN", "starting_structure": "a calculated one from the Alexandria database"}, "ground_state": {"method": "r²SCAN", "program": "our DFT code", "energy_above_hull_meV_per_atom": 62, "magnetic_order": "none"}, "notes_on_the_results": {"notes": ["By Löwdin's projections, Al's p orbital along the axis of Vzz holds 0.82 electrons, and the two across it 0.85 each on average. These counts move charge from anions to cations, so they compare only between sites with like neighbours, and to about 0.03 electron. In our tests an imbalance of under 0.2 electron followed the gradient poorly.", "The gradient at Pd1 and Pd2 is what is left of large parts that cancel. In our repeats of gradients over 0.3 × 10²¹ V/m² that passed our other checks, our DFT code's and VASP's sizes differed by over a quarter at 3 of 36 sites of Pd and 12 of 55 of Pt.", "At Ca, Pd1, Pd2 and Zn, a coarser mesh of k-points may change the gradient by up to a quarter, or by 0.04 × 10²¹ V/m² where it is small."]}, "run_times": {"this_property": ["Our DFT code, r²SCAN single point with electric field gradients, 2 runs (8 atoms): 9 s (1,728 k-points) and 15 s (3,200 k-points) on 16 vCPUs (AMD EPYC).", "Our DFT code, r²SCAN single point (8 atoms, 722 k-points): 20 s on 4 vCPUs (AMD EPYC).", "Together these used 7.7 vCPU-minutes."]}}